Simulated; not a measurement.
{"formula": "BaPbP2O7", "space_group": "Pnma", "property": "Bader charges", "method": {"name": "r²SCAN, with Bader's analysis of the density", "program": "our DFT code", "known_error": "In our tests on over 100 crystals, our DFT code's and VASP's mean charges of an element differed by 0.01 e in the median, and by about 0.3 e at most, in perchlorates, where our DFT code's match a calculation with all the electrons."}, "notes": ["Sites are numbered by element in the order of the structure's list, and are given only where an element's atoms differ by 0.05 e or more.", "A Bader charge is not an oxidation state: in a salt it's usually smaller, and in an alloy it also counts how the atoms share the space.", "Our own script averages the atoms' charges, and gives any maximum of the density on a bond between two like atoms of a non-metal or metalloid to those atoms.", "The values leave out spin–orbit coupling.", "The remaining notes are on the crystal's structure and ground state.", "The gap in r²SCAN is typically 20 to 30% too narrow, by our tests.", "With spin–orbit coupling a gap in r²SCAN is usually too narrow, so it needn't be nearer the real one than the gap without."], "caution": "The crystal's structure or ground state is in some doubt; see the notes after the results.", "values": {"mean_charges_e": {"Ba": 1.71, "Pb": 1.54, "P": 3.86, "O": -1.57}, "charges_of_unlike_sites_e": {"O1": -1.61, "O2": -1.56, "O3": -1.56, "O4": -1.56, "O5": -1.55}, "mean_basin_volumes_Å3": {"Ba": 24.0, "Pb": 21.5, "P": 2.9, "O": 16.5}}, "structure": {"cell": {"a": 9.132, "b": 5.63, "c": 13.458}, "sites": [["Ba", "4c", 0.1582, 0.25, 0.2397], ["Pb", "4c", 0.1367, 0.25, 0.9116], ["P", "4c", 0.0429, 0.25, 0.6799], ["P", "4c", 0.2827, 0.25, 0.5342], ["O", "4c", 0.1142, 0.25, 0.5704], ["O", "4c", 0.2768, 0.25, 0.4217], ["O", "4c", 0.3785, 0.25, 0.8366], ["O", "8d", 0.0931, 0.0277, 0.735], ["O", "8d", 0.1434, 0.5261, 0.0742]], "relaxed_in": "r²SCAN", "starting_structure": "a calculated one from the Materials Project"}, "ground_state": {"method": "r²SCAN", "program": "our DFT code", "energy_above_hull_meV_per_atom": 0, "magnetic_order": "none"}, "notes_on_the_results": {"notes": ["The basins leave out 4% of the cell, where the density is under 0.001 electrons per bohr³.", "The remaining notes are on the crystal's structure and ground state.", "The ground state's band edges weren't searched for again with spin–orbit coupling, so its gap with that may be too wide."]}, "run_times": {"this_property": ["Our DFT code, r²SCAN single point with Bader charges (44 atoms, 60 k-points): 38 s on 16 vCPUs (AMD EPYC)."]}}